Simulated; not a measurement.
{"reaction": "PMe2(OEt) → PMe2 + OEt", "what": "Loss of OEt from ethoxydimethylphosphine as a radical, in the gas", "ligands": {"Me": "methyl", "OEt": "ethoxo"}, "about": "Each species is calculated as one uncharged molecule in vacuum, in its lowest form found, whatever its form in a real solid, liquid or vapour. Molecules are chosen to fill series, and some have never been made.", "series": ["Loss of OEt from MMe2(OEt) as a radical, in the gas", "Loss of X from PMe2X as a radical, in the gas", "Loss of OEt from P(OEt)Z2 as a radical, in the gas"], "method": {"program": "The DFT code, in Gaussian basis sets, with all electrons and scalar relativity (X2C).", "structures": "Shapes, conformers and spins were searched with the learned potential OrbMol-v2. The lowest few of each spin were then relaxed in PBE0-D3(BJ), which also gave the harmonic vibrations. That used x2c-TZVPPall on C and H, and the energies' basis on other atoms.", "energies": "Single points on those structures, each with a search for lower electronic states, in x2c-TZVPPall (quadruple zeta from K on) with added diffuse functions, and with no counterpoise correction. Open shells are unrestricted, and so is a singlet where that lowers it. Each species has the spin that is lowest in ωB97M-V, which is the main method. ωB97M(2) is a double hybrid.", "CCSD(T)": "On restricted Hartree–Fock orbitals, in x2c-TZVPPall, plus MP2's change on going to x2c-QZVPPall with added diffuse functions. Hf to Hg instead have cc-pwCVTZ-PP and cc-pwCVQZ-PP, with core potentials. The valence is correlated, with any shells just under it, and the rest is frozen. It isn't extrapolated to a complete basis.", "thermal_terms": "An ideal gas at 1 bar, of rigid rotors with PBE0-D3(BJ)'s unscaled harmonic vibrations. The entropy of modes under about 100 cm⁻¹ is damped by Grimme's formula. Only one conformer counts, so entropies and free energies of floppy molecules are rough. All the methods share these terms, and the spin–orbit shift.", "charges_and_bond_orders": "Intrinsic charges and spin populations come from the DFT code's own form of intrinsic atomic orbitals, and bond orders are Wiberg–Mayer indices in similar orbitals.", "spin_orbit_coupling": "Only degenerate radicals' first-order lowering is counted, from their PBE0 orbitals, or for a free atom from the DFT code's built-in PBE atom."}, "check_against_measurements": "This reaction counts as unchecked, as the check had too few cases like it. On 36 measured main-group bond enthalpies (nearly all to H, halogens or alkyls, and none of them to Ga or In), ωB97M-V is off by a mean of 10 kJ/mol (3.1%), and passes the marks that were set beforehand.", "check_of_the_search": "Of 139 random reactions that were searched again, with 2.5 times the effort and other random starts, 0 of 263 species and 2 of 32 saddles came out over 4 kJ/mol lower. The largest fall in a barrier was 41 kJ/mol (13%). The reaction enthalpies moved by a mean of 0.1 kJ/mol (0.04%). That leaves out 1 whose repeat hadn't ended.", "products_less_reactants": {"enthalpy_at_298_K_kJ_per_mol": {"ωB97M-V": 353.3, "PBE0-D3(BJ)": 329.6, "r²SCAN-D4": 321.2, "ωB97M(2)": 358.9, "CCSD(T)": 356.5}, "agreement": "The 5 values agree on its sign. They span 38 kJ/mol, or 11% of ωB97M-V's.", "its_parts_kJ_per_mol": {"ωB97M-V electronic energy": 370.9, "spin–orbit shift": 0.0, "PBE0-D3(BJ) zero-point energy": -21.4, "heating to 298 K": 3.8}, "PBE0-D3(BJ)_entropy_at_298_K_J_per_mol_K": 189, "ωB97M-V_Gibbs_energy_at_1_bar_kJ_per_mol": {"298 K": 297, "500 K": 257, "700 K": 218}, "D3(BJ)_dispersion's_part_of_PBE0's_value_kJ_per_mol": 10.7}, "the_broken_bond_in_PBE0-D3(BJ)": {"ligand": "OEt", "distances_Å": {"P–O": 1.654}, "bond_order": 0.82, "relaxed_force_constant_N_per_m": 396, "ligand's_intrinsic_charge_e": -0.41, "ligand's_Bader_charge_e": -0.77, "electronic_energy_to_part_the_unrelaxed_fragments_kJ_per_mol": 355, "their_relaxation_afterwards_kJ_per_mol": {"the rest": -1, "the ligand": -7}}, "ceilings_on_the_rate": {"method": "A rough ceiling, as no path was searched: the equilibrium constant, times the rate at which the two products would rejoin if every collision of hard spheres 5 Å across did so, and at most kT/h. A barrier to rejoining, a change of spin or the need to line up makes the real rate lower, perhaps by powers of ten. It's the forward rate alone, in the high-pressure limit, so a small molecule at a reactor's pressure can be far slower, and a surface far faster. The rates aren't checked against measurements, and an error of 10 kJ/mol changes one 8-fold at 300 °C. The methods share their entropies, whose error can be tenfold too, and isn't in the spread.", "200 °C": {"log10_of_the_rate_per_s": {"ωB97M-V": -19.1, "PBE0-D3(BJ)": -16.5, "r²SCAN-D4": -15.6, "ωB97M(2)": -19.7, "CCSD(T)": -19.5}, "spread_across_methods_in_powers_of_ten": 4.2, "in_ωB97M-V": {"set_by": "the products' parting", "ΔH_kJ_per_mol": 353, "log10_of_the_prefactor_of_exp(−ΔH/RT)_per_s": 19.8}}, "300 °C": {"log10_of_the_rate_per_s": {"ωB97M-V": -12.3, "PBE0-D3(BJ)": -10.1, "r²SCAN-D4": -9.4, "ωB97M(2)": -12.8, "CCSD(T)": -12.6}, "spread_across_methods_in_powers_of_ten": 3.4, "in_ωB97M-V": {"set_by": "the products' parting", "ΔH_kJ_per_mol": 352, "log10_of_the_prefactor_of_exp(−ΔH/RT)_per_s": 19.8}}, "400 °C": {"log10_of_the_rate_per_s": {"ωB97M-V": -7.5, "PBE0-D3(BJ)": -5.7, "r²SCAN-D4": -5.0, "ωB97M(2)": -8.0, "CCSD(T)": -7.8}, "spread_across_methods_in_powers_of_ten": 2.9, "in_ωB97M-V": {"set_by": "the products' parting", "ΔH_kJ_per_mol": 351, "log10_of_the_prefactor_of_exp(−ΔH/RT)_per_s": 19.7}}}, "species": [{"species": "PMe2(OEt)", "name": "ethoxydimethylphosphine", "formula": "C4H11OP", "spin": "singlet", "starts_relaxed": {"by the learned potential": 32, "by DFT, until clearly higher": 3}, "in_PBE0-D3(BJ)": {"bonds_to_the_centre": [{"ligand": "Me", "count": 2, "distances_Å": {"P–C": 1.828}, "bond_order": 0.97, "relaxed_force_constant_N_per_m": 296, "ligand's_intrinsic_charge_e": -0.19}, {"ligand": "OEt", "count": 1, "distances_Å": {"P–O": 1.654}, "bond_order": 0.82, "relaxed_force_constant_N_per_m": 396, "ligand's_intrinsic_charge_e": -0.41}], "angles_degrees": {"C–P–C": [98], "C–P–O": [98, 100]}, "centre's_charge_e": {"intrinsic": 0.8, "Bader": 1.82}, "dipole_moment_D": 0.38, "highest_filled_level_eV": -6.4, "orbital_gap_eV": 6.29, "zero_point_energy_kJ_per_mol": 383.7, "entropy_at_298_K_J_per_mol_K": 383, "strongest_harmonic_infrared_bands_[cm⁻¹,km/mol]": [[726, 56], [894, 55], [1100, 60], [1134, 166], [3028, 48]], "atoms_Å": "P 0.000 0.000 0.000; C -0.952 -1.422 -0.642; H -0.756 -1.580 -1.705; H -2.018 -1.233 -0.496; H -0.685 -2.322 -0.088; C -0.542 1.257 -1.219; H -1.600 1.476 -1.059; H 0.021 2.180 -1.073; H -0.397 0.906 -2.243; C 3.058 1.302 0.075; C 2.623 -0.142 0.166; O 1.475 -0.408 -0.628; H 3.981 1.458 0.638; H 2.295 1.964 0.490; H 3.235 1.586 -0.964; H 3.405 -0.805 -0.211; H 2.425 -0.415 1.208"}}, {"species": "PMe2", "name": "dimethylphosphorus", "formula": "C2H6P", "spin": "doublet", "⟨S²⟩_in_ωB97M-V": 0.753, "starts_relaxed": {"by the learned potential": 16, "by DFT, until clearly higher": 1}, "in_PBE0-D3(BJ)": {"bonds_to_the_centre": [{"ligand": "Me", "count": 2, "distances_Å": {"P–C": 1.839}, "bond_order": 1.02, "relaxed_force_constant_N_per_m": 285, "ligand's_intrinsic_charge_e": -0.17}], "angles_degrees": {"C–P–C": [98]}, "centre's_charge_e": {"intrinsic": 0.34, "Bader": 1.01}, "centre's_intrinsic_spin_population": 0.97, "dipole_moment_D": 1.52, "highest_filled_level_eV": -5.94, "orbital_gap_eV": 3.81, "zero_point_energy_kJ_per_mol": 193.1, "entropy_at_298_K_J_per_mol_K": 293, "strongest_harmonic_infrared_bands_[cm⁻¹,km/mol]": [[718, 21], [967, 27], [1459, 22], [3030, 22], [3103, 15]], "atoms_Å": "P 0.000 0.000 0.000; C 0.549 -0.385 -1.713; H -0.306 -0.633 -2.349; H 1.062 0.476 -2.142; H 1.233 -1.237 -1.720; C -0.792 -1.613 0.393; H -1.197 -1.593 1.405; H -0.068 -2.429 0.323; H -1.608 -1.826 -0.304"}}, {"species": "OEt", "name": "ethoxyl radical", "formula": "C2H5O", "smiles": "CC[O]", "spin": "doublet", "⟨S²⟩_in_ωB97M-V": 0.754}], "run_times": ["search over shapes, conformers and spins, with the learned potential OrbMol-v2, 3 runs (8 to 17 atoms): 14 to 56 s each on 4 vCPUs (AMD EPYC).", "PBE0-D3(BJ) relaxations and vibrations, in the DFT code (17 atoms): 65 s on 8 vCPUs (AMD EPYC).", "single points in four functionals, with PBE0's charges and bond orders, in the DFT code (17 atoms): 84 s on 8 vCPUs (AMD EPYC).", "PBE0-D3(BJ) relaxations and vibrations, in the DFT code, 2 runs (8 to 9 atoms): 45 to 53 s each on 4 vCPUs (AMD EPYC).", "single points in four functionals, with PBE0's charges and bond orders, in the DFT code, 2 runs (8 to 9 atoms): 31 to 57 s each on 4 vCPUs (AMD EPYC).", "CCSD(T) in a triple-zeta basis, and MP2 in a quadruple-zeta one, in the DFT code (17 atoms): 93 s on 16 vCPUs (AMD EPYC).", "CCSD(T) in a triple-zeta basis, and MP2 in a quadruple-zeta one, in the DFT code, 2 runs (8 to 9 atoms): 27 to 36 s each on 8 vCPUs (AMD EPYC).", "PBE0-D3(BJ) single points of the two unrelaxed fragments, in the DFT code (8 atoms): 7 s on 4 vCPUs (AMD EPYC)."]}